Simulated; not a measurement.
{"formula": "Ca4GeP4", "space_group": "P4_2/nmc", "property": "point defect", "of": {"defect": "interstitial H"}, "method": {"name": "r²SCAN supercell at one k-point, searched from several starting structures in PBEsol, corrected for its size, and set against HSE06's band edges", "program": "VASP 6.6.1, with our DFT code for the band edges and the permittivity, and pydefect 0.10.1 for the correction", "known_error": "Hydrogen's levels were 0.07 eV from measured ones on average in eight semiconductors; formation energies were 0.5 eV off for Schottky and Frenkel pairs, nearly all in halides, and a like calculation of neutral oxygen vacancies was 0.8 eV off."}, "notes": ["H₂ is taken as no richer than at 1000 K and 1 bar, and all else is at 0 K.", "Only its likeliest places were calculated, so a lower one may have been missed. Only the nearest neighbours are listed, so longer bonds may be left out."], "caution": "Some of these results are doubtful; see the notes after them.", "structure": {"origin_choice": 2, "cell": {"a": 8.295, "c": 6.191}, "sites": [["Ca", "8g", 0.25, 0.0184, 0.5696], ["Ge", "2a", 0.75, 0.25, 0.75], ["P", "8g", 0.25, 0.517, 0.0369]], "relaxed_in": "r²SCAN", "starting_structure": "a calculated one from the Alexandria database"}, "values": {"host_band_gap_eV": 0.81, "stable_charges": [1, 0], "transition_levels": [{"charges": "+1/0", "above_valence_band_eV": 0.78, "below_conduction_band_eV": 0.03, "kind": "shallow donor"}], "formation_energy_with_fermi_level_at_valence_band_top_eV": {"+1": 0.22, "0": 1.0, "-1": 2.37}, "formation_energy_with_fermi_level_in_mid_gap_eV": 0.63, "growth_for_these_energies": {"favours_the_defect": "most", "chemical_potentials_from_elements_at_0_K_eV": {"H": -0.71}, "in_equilibrium_with": ["H₂ gas at 1000 K and 1 bar"]}}, "ground_state": {"method": "r²SCAN", "program": "our DFT code", "energy_above_hull_meV_per_atom": 26, "magnetic_order": "none"}, "notes_on_the_results": {"notes": ["Charges from +1 to −1 were calculated, in a supercell of 54 atoms whose images lie 10.4 Å apart. There, at one mean-value k-point, away from Γ, VASP relaxed ten defect structures with PBEsol, and then, with r²SCAN, the best at each charge that the defect held. A relaxation stops, often at its first step in the second functional, once it is predicted to gain under 4 meV more in the first or 8 meV in the second, and that gain is counted. One that runs out of steps may have up to 50 meV left. The size correction (after Kumagai and Oba) uses a static permittivity of 15.6 to 17.4 by axis, from our DFT code's perturbation theory with r²SCAN. That functional gives this crystal a direct gap of only 0.42 eV, so the permittivity is a rough one, from a coarse k-mesh that avoids the points of high symmetry.", "Aligned by the mean electrostatic potential, HSE06's valence-band top lies 0.26 eV below r²SCAN's, and its conduction-band bottom 0.12 eV above r²SCAN's, whose gap is 0.43 eV with the supercell's settings. Unless it is said below, a deep level stays put while those edges move, so its depth changes by that edge's shift.", "The level (+1/0) is shallow: no deeper state of its electron was found by a search that began in PBEsol, and a hydrogen-like model with a calculated band mass of 0.52 free-electron masses binds it by roughly 0.027 eV. No negative state was found to be stable in the gap (though the crossing (+1/−1) lies only 0.27 eV inside the conduction band).", "At a charge of +1, it has 1 P at 1.42 Å.", "At a charge of −1 it or the atoms near it can rearrange, but the best such structure that was found misses being stable by 0.56 eV where it comes nearest: it has 4 Ca at 2.32 Å and 4 P at 2.79 Å.", "The remaining notes are on the crystal's structure and ground state.", "The crystal lies 26 meV per atom above another structure of this formula, one built by analogy with a form of Ca₄SiP₄, in space group P-43n.", "In r²SCAN, a gap as narrow as this crystal's is often half the real one, or less."]}, "run_times": {"this_property": ["Our DFT code, r²SCAN single point (18 atoms, 24 k-points): 12 s on 4 vCPUs (AMD EPYC).", "Our DFT code, HSE06 single point with band energies (18 atoms, 54 k-points, bands at 2 k-points): 2.9 min on 16 vCPUs (AMD EPYC).", "Our DFT code, r²SCAN single point with band energies (18 atoms, 54 k-points, bands at 4 k-points): 13 s on 4 vCPUs (AMD EPYC).", "Our DFT code, r²SCAN DFPT permittivity and Born charges with their ground state (18 atoms, 36 k-points): 2.4 min on 16 vCPUs (AMD EPYC).", "Our DFT code, r²SCAN DFPT Γ-point phonons with their ground state (18 atoms, 36 k-points): 11 min on 16 vCPUs (AMD EPYC).", "pydefect, finite-size charge corrections, 10 runs: 1 to 2 s each on 4 vCPUs (AMD EPYC), summing to 19 s.", "Its runs, timed or not, include those on the perfect crystal, and any on an element, but not those behind its hull of competing phases."]}}